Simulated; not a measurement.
{"formula": "AgZn8Ga2", "space_group": "C2/m", "property": "optical response and colour of a metal", "method": {"name": "r²SCAN", "program": "dft", "known_error": "In our tests on 21 metals, its reflectance near 633 nm missed the measured one by 4 percentage points in the median, but by 19 to 28 in copper, TiN and AuAl₂, and in an earlier test by 38 in VN."}, "notes": ["The spectrum is that of independent particles, without local fields or spin–orbit coupling. The free electrons' damping isn't calculated, but taken as 0.1 eV. The transitions between bands are smeared by 0.1 eV, and their lifetimes, which would smooth peaks and dips, are left out.", "A reflectance is a flat surface's at normal incidence, and the colour is that of its mirror reflection in daylight. They and ε are means over polarisations. The film is free-standing and has that mean ε, and the sunlight is AM1.5G. The sphere is far smaller than the wavelength, and a value for a range is a mean over photon energy. The dip is the lowest clear local minimum from 390 to 750 nm, and its place is only rough.", "The lowest plasmon is taken as the first energy at which ε₁ rises through zero with an ε₂ under 2, or under 5 if that zero is sharp. The strongest peak of energy loss can lie far higher. Over 8 eV ε₁ often grazes zero, so the plasmon can be many eV wide, and another zero could have counted. Its energy hasn't been tested against measurement."], "structure": {"cell": {"a": 13.314, "b": 3.812, "c": 6.723, "beta": 98.87}, "sites": [["Ag", "2a", 0, 0, 0], ["Zn", "4i", 0.0854, 0, 0.4323], ["Zn", "4i", 0.1838, 0, 0.9027], ["Zn", "4i", 0.3666, 0, 0.8355], ["Zn", "4i", 0.4535, 0, 0.2873], ["Ga", "4i", 0.269, 0, 0.3582]], "relaxed_in": "r²SCAN", "starting_structure": "a calculated one from the Alexandria database"}, "values": {"unscreened_plasma_energy_of_free_electrons_eV": 7.84, "least_unscreened_plasma_energy_over_polarisations_eV": 5.91, "polarisation_of_plasmon_and_onset": "in the direction in which the crystal conducts best", "lowest_plasmon_eV": 12.58, "interband_onset_eV": null, "reflectance_percent": {"450 nm": 78, "550 nm": 81, "633 nm": 82, "650 nm": 82}, "permittivity_at_633_nm": {"ε1": -30, "ε2": 24}, "dip_in_reflectance": {"wavelength_nm": 430, "reflectance_percent": 77}, "interband_ε2": {"0.5 eV": 156, "0.75 eV": 84, "1 eV": 69, "1.25 eV": 52, "1.5 eV": 38, "2 eV": 23, "3 eV": 14, "5 eV": 2.1}, "plasmonic_quality_−ε1/ε2_at_633_nm": 1.3, "colour_CIELAB": {"L*": 92, "a*": 0, "b*": 2, "C*": 2}, "sunlight_absorbed_by_an_opaque_piece_percent": 17, "daylight_through_a_10_nm_film_percent": 14, "width_of_hyperbolic_range_eV": 0.0, "absorption_of_a_small_sphere_in_water_um2_per_um3": {"400 to 700 nm": 6.6, "700 to 1350 nm": 1.6}, "mean_interband_ε2_from_800_to_2500_nm": 72}, "ground_state": {"method": "r²SCAN", "program": "dft", "energy_above_hull_meV_per_atom": 63, "magnetic_order": "none"}, "notes_on_the_results": {"notes": ["The free electrons' plasma energy is 7.84 eV (8.9 along b, 8.4 perpendicular to the ab plane and 5.9 along a). The plasmon is given for light polarised in the direction in which the crystal conducts best. With the transitions between bands, the lowest plasmon lies at 12.58 eV, where that polarisation's ε₁ rises through zero and ε₂, with the free electrons' part, is 0.76.", "For light polarised in the direction in which the crystal conducts best, the ε₂ of the transitions between bands is already over 1 at 0.3 eV, the lowest energy that is looked at, so no onset is given. A clear window, in which it stays under 1 just above the plasmon, is looked for only where the plasmon lies under 5 eV.", "At 633 nm, by axis, ε is −38 + 15i nearly perpendicular to the ab plane, −34 + 22i along b and −18 + 35i at 6° from a. Depending on the polarisation, the reflectance runs from 72 to 89%, a contrast of 17 points.", "The absorption of a small sphere of it in water has no strong, clear peak between 0.5 and 5 eV, but rises to 78 μm² per μm³ by 5 eV. The sphere's plasmon needs ε₁ near −3.5 and a small ε₂."]}, "run_times": {"this_property": ["r²SCAN single point with independent-particle optics (11 atoms, 432 k-points, 125 bands, k·p interpolation between the k-points): 61 s on 16 vCPUs (AMD EPYC)."]}}